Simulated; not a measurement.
{"series": "Core levels of the products of the adsorption of the hydrides of group 15 on bare Co(0001)", "what_changes": "the element", "about": "These values are gathered from the members' own records, and the series may have further members that aren't given here. A pair of members is compared in the methods that have both. The methods disagree on it if two put it in opposite orders, each by more than any stated margin, and it's otherwise too close to tell if one is within that margin. Signs are counted likewise. A percentage is null where the mean size is within the margin. Agreement between methods doesn't show that they're right.", "quantities": [{"quantity": "shift of the named atom's line from the free molecule's, in eV", "methods_and_checks": ["Plane-wave PAW DFT in VASP 6.6.1, as the difference of total energies with and without a core hole, corrected on a surface for the hole's periodic images. Each functional takes the same structure, which r²SCAN+rVV10 in our DFT code relaxed, mostly from a learned potential's proposal. Each element's binding energies are tied to one measured line, so the functionals' agreement on their size shows little, and it's their changes between members that test them. The runs have a frozen core, and on our test molecules r²SCAN's 2p shifts of Al, Si, P and S were on average 6 to 7% larger than all-electron PySCF's, by up to 0.6 eV, and some metals' were off by as large a share or more. A small shift whose initial- and final-state parts nearly cancel can be off by a larger one. A member with unlike atoms of an element gives the sort that its note names. Unless the quantity names an element, that atom can be of another element from one member to the next, as the one that binds comes first. Outside metals each face has its own zero, its vacuum level, so a change of binding energy between faces includes that of their potentials, and spectra wouldn't show it as it stands. Members can differ in their site and coverage, and their own records have the known errors."], "members": [{"member": "PH3", "note": "2p3/2 of P in PH2, bonded to 2 H, and to 3 Co of the surface; counted from free PH3's P bonded to 3 H; its sort is unchecked against measurements", "r²SCAN": -2.6, "RPBE": -2.75, "PBEsol": -2.37}, {"member": "AsH3", "note": "3d5/2 of As, bonded to 3 Co of the surface; counted from free AsH3's As bonded to 3 H; its sort is unchecked against measurements", "r²SCAN": -3.95, "RPBE": -3.89, "PBEsol": -3.47}], "agreement": {"margin": 0.1, "all methods": {"on_each_member's_sign": {"agree": 2, "disagree": 0}, "on_each_pair's_order": {"agree": 1, "disagree": 0}}, "RPBE against r²SCAN": {"on_each_member's_sign": {"agree": 2, "disagree": 0}, "on_each_pair's_order": {"agree": 1, "disagree": 0}, "mean_difference": -0.045, "mean_absolute_difference_as_percent_of_the_mean_size": 3.2, "mean_absolute_difference_in_changes_between_members_as_percent_of_their_mean_size": 15.6}, "PBEsol against r²SCAN": {"on_each_member's_sign": {"agree": 2, "disagree": 0}, "on_each_pair's_order": {"agree": 1, "disagree": 0}, "mean_difference": 0.355, "mean_absolute_difference_as_percent_of_the_mean_size": 10.8, "mean_absolute_difference_in_changes_between_members_as_percent_of_their_mean_size": 18.5}}}, {"quantity": "shift from the substrate's own line, of a surface atom that the species has changed, in eV", "methods_and_checks": ["Plane-wave PAW DFT in VASP 6.6.1, as the difference of total energies with and without a core hole, corrected on a surface for the hole's periodic images. Each functional takes the same structure, which r²SCAN+rVV10 in our DFT code relaxed, mostly from a learned potential's proposal. Each element's binding energies are tied to one measured line, so the functionals' agreement on their size shows little, and it's their changes between members that test them. The runs have a frozen core, and on our test molecules r²SCAN's 2p shifts of Al, Si, P and S were on average 6 to 7% larger than all-electron PySCF's, by up to 0.6 eV, and some metals' were off by as large a share or more. A small shift whose initial- and final-state parts nearly cancel can be off by a larger one. A member with unlike atoms of an element gives the sort that its note names. Unless the quantity names an element, that atom can be of another element from one member to the next, as the one that binds comes first. Outside metals each face has its own zero, its vacuum level, so a change of binding energy between faces includes that of their potentials, and spectra wouldn't show it as it stands. Members can differ in their site and coverage, and their own records have the known errors."], "members": [{"member": "PH3", "note": "2p3/2 of surface Co bonded to 9 Co, and to P of the species; its own record has a doubt; its sort is unchecked against measurements", "r²SCAN": -0.04, "RPBE": -0.05, "PBEsol": -0.07}, {"member": "AsH3", "note": "2p3/2 of surface Co bonded to 9 Co, and to As of the species; its own record has a doubt; its sort is unchecked against measurements", "r²SCAN": -0.05, "RPBE": -0.07, "PBEsol": -0.09}], "agreement": {"margin": 0.1, "all methods": {"on_each_member's_sign": {"agree": 0, "disagree": 0, "too_close_to_tell": 2}, "on_each_pair's_order": {"agree": 0, "disagree": 0, "too_close_to_tell": 1}}, "RPBE against r²SCAN": {"on_each_member's_sign": {"agree": 0, "disagree": 0, "too_close_to_tell": 2}, "on_each_pair's_order": {"agree": 0, "disagree": 0, "too_close_to_tell": 1}, "mean_difference": -0.015, "mean_absolute_difference_as_percent_of_the_mean_size": null, "mean_absolute_difference_in_changes_between_members_as_percent_of_their_mean_size": null}, "PBEsol against r²SCAN": {"on_each_member's_sign": {"agree": 0, "disagree": 0, "too_close_to_tell": 2}, "on_each_pair's_order": {"agree": 0, "disagree": 0, "too_close_to_tell": 1}, "mean_difference": -0.035, "mean_absolute_difference_as_percent_of_the_mean_size": null, "mean_absolute_difference_in_changes_between_members_as_percent_of_their_mean_size": null}}}]}